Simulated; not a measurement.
{"formula": "Ba2Bi2Se5", "space_group": "P-3m1", "property": "refractive index and optical absorption", "method": {"name": "r²SCAN+rVV10 by independent particles, moved to HSE06's gap, without excitons, local fields, phonons or spin–orbit coupling", "program": "dft", "known_error": "In our test on PbTe, whose gap spin–orbit coupling nearly closes, this method falsely made it a solar cell of 28% efficiency."}, "notes": ["Local fields would lower the index and the absorption most for light polarised perpendicular to its layers. In our tests on four layered semiconductors, that index less the one within the layers was 0.2 to 0.6 too high, so a large birefringence may be half the real one, and a small one many times too small or of the wrong sign. If p, d or f levels of Bi form a band edge, spin–orbit coupling mixes them, which can brighten a weak or forbidden transition, though not one that parity forbids, and can shrink the spread between polarisations.", "The onsets share the error of HSE06's gap. In our tests on 56 compounds of Tl, Pb or Bi, HSE06 without spin–orbit coupling missed the measured gap by 0.5 eV on average, and was usually too wide.", "The remaining notes are on the crystal's structure and ground state.", "The ground state's two gaps alone don't show whether spin–orbit coupling has inverted the bands.", "Without spin–orbit coupling, the gap in r²SCAN+rVV10 of a compound of Pb, Bi or Po can be far wider than the real one, as it is in PbTe and Bi₂Te₃.", "With spin–orbit coupling a gap in r²SCAN+rVV10 is usually too narrow, unless the bands are inverted, so it needn't be nearer the real one than the gap without."], "caution": "Some of these results are doubtful; see the notes after them.", "values": {"refractive_index_at_long_wavelengths": 3.09, "electronic_permittivity": 9.54, "refractive_index_at_589_nm": 3.87, "refractive_index_at_589_nm_by_polarisation": {"across c": 4.08, "along c": 3.41}, "birefringence_at_long_wavelengths": 0.24, "birefringence_at_589_nm": 0.662, "abbe_number": null, "onset_of_direct_absorption_at_1_per_μm_eV": 1.71, "onset_above_band_gap_eV": 0.65, "onset_of_direct_absorption_at_10_per_μm_eV": 2.26, "direct_absorption_at_589_nm_per_μm": 3.7, "efficiency_of_an_ideal_solar_cell_0.5_μm_thick_by_direct_absorption_percent": 19.6}, "structure": {"cell": {"a": 4.377, "c": 17.277}, "sites": [["Ba", "2d", "1/3", "2/3", 0.1169], ["Bi", "2c", 0, 0, 0.3412], ["Se", "1a", 0, 0, 0], ["Se", "2d", "1/3", "2/3", 0.4234], ["Se", "2d", "1/3", "2/3", 0.7673]], "relaxed_in": "r²SCAN+rVV10", "starting_structure": "a calculated one from the Open Quantum Materials Database"}, "ground_state": {"method": "r²SCAN+rVV10", "program": "dft", "energy_above_hull_meV_per_atom": 97, "magnetic_order": "none"}, "notes_on_the_results": {"notes": ["Spin–orbit coupling takes much of HSE06's gap, so this spectrum, which lacks it, may be far from the real one.", "Every transition is moved up by 0.30 eV, which makes the least direct gap 1.06 eV, as in HSE06. That is also its band gap.", "The transition across r²SCAN+rVV10's least direct gap, at Γ, is weak: its Kane energy 2|p|²/m is 0.11 eV, as a mean over polarisations (0.00 across c and 0.32 along c). The first transition at that point whose mean Kane energy is 1 eV or more lies 1.12 eV higher.", "Direct absorption that is under 1 per μm, but can still matter in a thick piece, begins at the least direct gap of 1.06 eV.", "Some polarisation reaches 1 per μm at 1.47 eV, and at 1.80 eV all of them do, a spread of 0.34 eV. By axis, it is first reached at 1.80 eV across c and 1.47 eV along c.", "Up to 8 eV, the mean ε₂, smoothed by 0.1 eV, has a peak of 17 at 4.1 eV.", "Light of 589 nm lies above the direct gap, so the index there is the real part of a complex one, which we haven't tested and which can change fast with the wavelength. The mean index rises by 0.2742 from 656 to 486 nm, for an Abbe number of 10.5, which doesn't count, since the crystal absorbs at or near those wavelengths.", "Sunlight (AM1.5G) offers 45.2 mA/cm² above the band gap of 1.06 eV, of which a film 500 nm thick on a mirror, with no reflection at its front, absorbs 28.1. With only the radiative loss of a perfect absorber with that gap, a film's efficiency would be 19.6%.", "Spin–orbit coupling, which is left out, narrows the least direct gap by 0.60 eV, and may move the onsets by as much. The absorption at 589 nm could then be much stronger. A solar cell's efficiency could be far from this one.", "Spin–orbit coupling may invert these bands, which would make this spectrum's edge false."]}, "run_times": {"this_property": ["HSE06 single point (9 atoms, 72 k-points): 17 s on 16 vCPUs (AMD EPYC).", "r²SCAN+rVV10 single point with independent-particle optics (9 atoms, 144 k-points, 126 bands, k·p interpolation between the k-points): 52 s on 4 vCPUs (AMD EPYC).", "r²SCAN+rVV10 single point with independent-particle optics (9 atoms, 144 k-points, 1 k-point for the optics, 26 empty bands): 31 s on 4 vCPUs (AMD EPYC).", "Together these used 10 vCPU-minutes."]}}